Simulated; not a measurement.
{"film": "Rh", "face": "Rh(100)", "precursor": "Rh(CH2CHCH2)3", "co_reactants": ["O2"], "about": "A calculated cycle of thermal atomic layer deposition (ALD), in growth on one face of the film itself, so it says nothing of nucleation on another material. Its values are calculated, and use a measurement only where they say so. The precursor and the process may never have been tried, and volatility wasn't calculated. * marks an adsorbed species, (g) a gas and (s) a solid. Formulas show which atoms are joined, and no multiple bonds.", "caveat": "In rev-vdW-DF2's tests of this slab with Cl, CO and an adatom, a finer k-mesh than the energies' moved an energy of adsorption by up to 0.01 eV (0.6%), a wider cell (where the site was the same) by 0.007 eV (0.4%), and more held layers by 0.02 eV (1.1%), where the percentages are of those energies' mean size.", "series": ["Thermal ALD on Rh(100) with O2, in which the metal's precursor changes", "Thermal ALD on Rh(100) from Rh(CH2CHCH2)3, in which the co-reactant changes", "Thermal ALD from Rh(CH2CHCH2)3 and O2, in which the film or its face changes"], "conditions": "Rh(CH2CHCH2)3 at 10 Pa for 2 s, then O2 at 100 Pa for 10 s, each followed by 5 s in vacuum.", "method": {"slab": "The slab was cut from the crystal at rev-vdW-DF2's lattice (a = 3.811 Å), and is 7.6 Å thick, with its lowest 60% of atoms held. In rev-vdW-DF2 its surface energy is 14% above that of the lowest face that was tried, (111).", "dft": "Plane-wave PAW DFT in our DFT code. Each adsorbed fragment and each step was calculated alone on a slab about 11 to 14 Å wide. Learned potentials proposed poses and paths, and rev-vdW-DF2 gave the structures and the adsorbates' harmonic vibrations. r²SCAN+rVV10, optB88-vdW and RPBE are single points on those. optB88-vdW is close kin to rev-vdW-DF2, so their agreement shows little. RPBE has no dispersion, and can leave a molecule unbound on those structures, which acts as a false barrier to its landing, so its kinetics means little for bulky precursors.", "network": "The steps were listed by rule: the loss of each ligand, the scissions of small fragments, chosen transfers of H and of ligands, and the ways to volatile products. A step outside that list may be faster. A metal complex or silane that any of our cycles doses is taken only in the pose in which it lands, even where a step makes it on the face. Some have a form that is lower by 0.2 to about 2 eV, so such a step can be far too slow. A larger ligand breaks down only by the one or two routes that a rough search with the learned potential PET-MAD found easiest, and takes H in one order. That choice matters: for one Ru precursor, adding other cycles' carbon fragments cut the growth 7 to 600 times, and the precursor's own deposition thousands of times.", "rates": "Harmonic transition-state theory, on the adsorbates' own modes less a saddle's lowest, with those under 50 cm⁻¹ raised to that, and ideal gases with their full entropy. There's no tunnelling, and equivalent paths count once. Diffusion and a molecule's landing in its adsorbed state are assumed to have no barrier. An atom joins or leaves a solid, with no barrier, as a bare adatom. On a flat face a lone one usually lies well above the solid, so the last ligand may leave more easily at a real step or island. A metal atom can also do so with one of the face's O, as at a kink, and in a further run with one halogen. Either can give etching, which may or may not be real. Where DFT's layers of a compound film's own elements, or of Al or Zn, gather into islands, atoms also pass straight between those and the solids, which can speed etching as well as growth, though a step's values are a lone adatom's. Other atoms first have to leave theirs.", "simulation": "Our own mean-field rate equations, with 15 sites a nm² and nothing fitted to measurements, ran from the clean face for up to 100 cycles. Residues can go on building up for thousands, so even a growth that isn't marked as still changing may later fall, or stop. By-products never return, one with a metal, Si or B but no C or H leaves no faster than its vapour pressure in that functional allows (where it isn't also a reactant, and the calculated solids and 100 Pa of O2 can make it up; RPBE's is often many powers of ten above the others', and can give false etching), and the face keeps its structure. In a cycle, residues stay on top and block the face, and a solid that their chemical potentials favour is only noted. The precursor was also run by itself, on the steps that all its cycles on this face share, and once more with its metal's carbides, nitrides, oxides and phosphides free to grow and one atomic layer of the film within reach. Any carbon of its own can also become graphite, with no barrier, in a third such run, and in no other. In those three its own O, and its N except on a nitride, are crowded as its other fragments are. No other solid has a surface of its own, so the model can miss the growth of an oxide that ends a real window. The cycles ended sooner only where they repeated exactly, or were very slow to integrate. Any others are marked as still changing if their deposit varied by over 5% plus 0.005 atoms a nm² in the last 30, unless they swing. A swing's mean can depend on the time steps. Bare foreign adatoms that are under 1e-20 a site name no solid, unless the face also holds islands of them, or bare carbon chains.", "crowding": "A fragment's binding weakens as in DFT's layers of it, or of one with the same two or more atoms other than H, and steeply beyond the densest, which a small cell can make too sharp for a large ligand. Any other, and NH3, is raised by the layer's spreading pressure times its van der Waals footprint, and if it's volatile by at most its binding. Any attraction in DFT's layers is left out, unless single atoms gather into islands. A gas with a calculated vapour pressure counts as volatile above 1e-4 Pa, a sharp switch that can itself start or stop the growth. Only this cycle's own layers lend their curves, so another cycle on this face may crowd the same fragment differently. A molecule that may lie on top of the layer takes almost no room, so one that evaporates slowly can pile up past a layer. A metal complex's saddle is raised as its reactants are, and any other by the mean of its two sides. There are no hydrogen bonds between unlike species, so NH3 and H2O are hindered too much. In 5678 of our rev-vdW-DF2 calculations of a fragment or a saddle in a layer of another, made after this rule was chosen, the mean rise was 0.52 eV, and 0.80 eV by this rule, whose mean error was 0.50 eV (77% of the rises' mean size). 40% of those layers were of O, CO, Cl or F, and 75% on pure metals. A full layer can jam, since a step's products need their whole size in it, which can give a false lack of growth. Growth can be very sensitive to those sizes: making one residue 7% smaller cut one cycle's a hundredfold, and giving fragments that differ only in H their own sizes, in place of one, moved some onsets by over 200 K, in several functionals alike. The model also assumes that H crowds only H, that bare metal atoms crowd only each other, that a co-reactant's own O, N, halogen, Si, B, Al or Zn species crowd only each other (but for O beside a halide or oxide precursor), and that all the rest crowd each other. In DFT's layers those groups do crowd each other. The assumption stands in for a real layer's defects and for reactions on top of it, so the groups' amounts can add up to more than a real face holds. One further run has a single group. Where a layer was calculated in two cells, and its lone fragment binds more strongly in the wider one than in the narrower, that gain is left out, as is any smaller repulsion."}, "checks_against_measurements": ["This model missed our pass mark against published processes (70% of each outcome right, and temperatures within 50 K, better than guessing their median and 75% in order). So did an earlier version, whose cases guided its changes. It ran at its own doses, on flat faces, and is fitted to no case, but wasn't built blind to any. Growth counted, self-limited or not, at any temperature that the paper tried, unless one foreign solid stayed favoured. The figures are rev-vdW-DF2's. Its new cases are too few for a pass. Of 6 processes that grew the metal, it grew it in 3, but all of those are just old cases with one more dose. In 6 that grew an oxide or a nitride, it grew no metal, but nothing else either. For 7 precursors, its temperatures of decomposition were a mean 219 K from the published ones (42% of the absolute temperature; +162 K with its sign), or 120 K (23%; +40 K) if their carbon can become graphite, against 85 K for guessing their median. Many of the published ones are only upper bounds, and one is disputed. On the old cases, which are no test of the changes, it grew the metal in 19 of the 24 that did (RPBE in 4, and rev-vdW-DF2 in 2 if every adsorbate crowds every other), and wrongly in 3 of the 11 that didn't. It was off by 78 K (16%; +58 K) in 18 lowest reported temperatures of growth, against 47 K for guessing, and by 267 K (50%; +255 K) in 8 of decomposition, or 126 K (24%; +37 K) with graphite, against 86 K. Temperatures outside 50 to 650 °C count as those ends, and without graphite 9 of the 15 precursors didn't decompose below 650 °C. Most of the processes that grew the metal burn the ligands of Ru, Rh or Ir, and none confirms the model's growth from a chloride, or of a silicide or an aluminide.", "The model also missed our pass mark on published processes for Co, Cu, Ni, Pt, W and four nitrides, with no silicide or aluminide among them. They were listed beforehand, but the model was then changed after runs on closely related cycles, and a few weren't calculated. In rev-vdW-DF2 it grew the metal in 13 of 15 that did (7 if every adsorbate crowds every other, and 4 in RPBE), though two of those were only a Cu precursor's own decomposition. The count stayed at 13 until more of nitrogen's steps were added, which made it 14, but that came after these results had been seen, so the gain is no test. It grew the metal in just 2 of 12 more that had been set aside as poorer tests. It grew a conducting nitride in 2 of 10 that did, and only from 450 °C. Of 28 that gave an oxide, another nitride or nothing, it wrongly grew the conductor in 11 (4 with that crowding), and nothing in 14. With O₂ or O₃ as the only co-reactant, all 12 processes of Co, Cu, Ni and W really gave oxides, but it gave the metal in 7. It was off by a mean 122 K (23% of the absolute temperature; +89 K with its sign) in 11 lowest reported temperatures of growth, most of all on the nitrides, against 79 K for guessing their median. In 11 temperatures of decomposition, many only bounds and none on Cu or Ni, it was off by 264 K (51%; +264 K), or 135 K (26%; +84 K) with graphite, against 66 K. Those figures count as 650 °C the 2 that didn't grow below that, and the 7 that didn't decompose (1 with graphite).", "Against the tabulated enthalpies of 26 whole reactions of 12 precursors (halides, carbonyls and RuO₄), for each molecule of precursor, the mean absolute error was 1.57 eV (47% of the mean size) in rev-vdW-DF2, 1.59 (47%) in r²SCAN+rVV10, 1.94 (57%) in optB88-vdW and 1.76 (52%) in RPBE. Every one was too far uphill in every method, so the methods' spread doesn't show this error. VASP repeated three of them in all but RPBE, and was a further 0.05 to 0.36 eV uphill (2% to 13% of the error). In rev-vdW-DF2, 93 differences between them of over 0.3 eV (5.1 on average) were 15% off, and 95% had the right sign. So rev-vdW-DF2 missed our pass mark (0.5 eV and 15%). For 3 that burn two precursors' ligands, the mean absolute error was 5.53 eV (8.9% of the mean size) in rev-vdW-DF2, 4.46 (7.1%) in r²SCAN+rVV10, 5.67 (9.1%) in optB88-vdW and 4.88 (7.8%) in RPBE. So rev-vdW-DF2 missed our pass mark (the same).", "Against 15 barriers of small molecules on Ru, Rh, Ir and NiAl, derived from measurements (three are those of functionals that match molecular beams, one of them RPBE), the mean absolute error was 0.41 eV (46% of the mean size) in rev-vdW-DF2, 0.50 (55%) in r²SCAN+rVV10, 0.35 (39%) in optB88-vdW and 0.16 (18%) in RPBE. On average rev-vdW-DF2 put the 7 from the gas 0.56 eV (77%) too low, the 5 splittings on the surface 0.29 eV (31%) too low and the 3 recombinations 0.28 eV (22%) too high. In rev-vdW-DF2, 29 differences between them of over 0.2 eV (0.87 on average) were 58% off, and 86% had the right sign. So rev-vdW-DF2 missed our pass mark (0.2 eV and 25%, with differences under 50% off and 85% right in sign). RPBE met it. Trends between faces are barely tested. No measured case had a halogen, a precursor or a large ligand, or was on Mo or a silicide.", "Against 9 binding energies of H, O and small molecules on Ru, Rh and Ir, derived from measurements, the mean absolute error was 0.33 eV (29% of the mean size) in rev-vdW-DF2, 0.49 (43%) in r²SCAN+rVV10, 0.33 (29%) in optB88-vdW and 0.29 (25%) in RPBE. In rev-vdW-DF2, all of them were too strong. RPBE's error is mostly that of NH₃ and two alkanes, which it binds too weakly or not at all. In rev-vdW-DF2, 7 differences between them of over 0.2 eV (0.61 on average) were 25% off, and 100% had the right sign. So rev-vdW-DF2 missed our pass mark (0.2 eV and 25%, with differences under 50% off and 85% right in sign). Trends between faces are barely tested. No measured case had a halogen, a precursor or a large ligand, or was on Mo or a compound."], "this_network": {"fragments": 59, "steps": {"with a saddle": 121, "with no saddle on their lowest proposed path": 1, "with an estimated top": 1}, "layers": 11}, "how_steps_are_given": "Each functional's list is the reaction energy and the barrier (electronic, in eV), and log10 of the rate constant per second at 200, 300 and 400 °C. All are for the bare face, and count from reactants that lie apart, so crowding changes them. A rate is the constant times each reactant's coverage, and a landing's is for one site at its dose's pressure. The bonds and the prefactor are rev-vdW-DF2's, and the prefactor goes with the electronic barrier at 300 °C. The lists of fastest steps rank only scissions, chosen transfers and desorption, and not additions or most other reverse steps, which may be faster.", "cycle": {"simulation": "rev-vdW-DF2's at 225 °C", "outcome": "self-limited growth", "its last cycle's balance for each Rh atom, to two figures, without traces but with side reactions, which an endless supply of gas can make huge": "Rh(CH2CHCH2)3(g) + 11 O2(g) → Rh(s) + 8.5 CO2(g) + 0.48 CO(g) + 2.5 H2(g) + 5 H2O(g)", "route": "One closed route along that cycle's net flows, for one unit of Rh. Others run beside it, so its net reaction needn't be the balance.", "net": {"reaction": "Rh(CH2CHCH2)3(g) + 51/4 O2(g) → Rh(s) + 9 CO2(g) + 15/2 H2O(g)", "electronic energy, and free energy at 200, 300 and 400 °C with each gas at 1 bar, in eV": {"rev-vdW-DF2": [-54.43, -55.64, -55.97, -56.3], "r²SCAN+rVV10": [-53.91, -55.12, -55.45, -55.78], "optB88-vdW": [-54.33, -55.54, -55.87, -56.2], "RPBE": [-53.53, -54.73, -55.06, -55.39]}, "agreement": "The functionals agree on the sign at 300 °C, where they differ by up to 0.91 eV, or 2% of its mean size.", "by_other_methods": {"about": "Enthalpy at 298 K, partly from measurement. The gases and the solid's free atoms are in each method, in Gaussians, with rev-vdW-DF2's vibrations. The atoms condense by their elements' measured enthalpies of sublimation (CRC Handbook, 2000), and a compound forms from its elements in rev-vdW-DF2. It has no spin–orbit coupling, whose lowering of a heavy atom would put deposition further downhill. No rate or simulation uses it. Against the tabulated enthalpies of 12 reductions of gaseous halides and oxides by H₂, the mean absolute error was 0.46 eV (20% of the mean size) in ωB97M-V, 0.55 (23%) in ωB97M(2) and 0.35 (15%) in CCSD(T). So ωB97M-V missed our pass mark (0.5 eV and 15%). On the 26 reactions by which the slabs' methods were checked, the mean absolute error was 0.72 eV (21% of the mean size) in ωB97M-V, 0.85 (25%) in ωB97M(2) and 0.32 (9.4%) in CCSD(T). On the 3 that burn ligands, the mean absolute error was 1.68 eV (2.7% of the mean size) in ωB97M-V, 1.68 (2.7%) in ωB97M(2) and 0.32 (2.1%) in CCSD(T) (on the 1 that gave a value). No scored case had Rh or Ir.", "enthalpy_at_25_°C_eV": {"CCSD(T)": -57.81, "ωB97M-V": -57.28, "ωB97M(2)": -56.8}}}, "doses": [{"dose": "Rh(CH2CHCH2)3", "sum": "Rh(CH2CHCH2)3(g) + 6 O* → Rh(s) + 6 H2O(g) + 3 CHC* + 3 C*", "steps": [{"step": "Rh(CH2CHCH2)3(g) → Rh(CH2CHCH2)3*", "rev-vdW-DF2": [-4.21, 0.0, 3.7, 3.7, 3.7], "r²SCAN+rVV10": [-4.93, 0.0, 3.7, 3.7, 3.7], "optB88-vdW": [-4.09, 0.0, 3.7, 3.7, 3.7], "RPBE": [-1.49, 0.0, 3.7, 3.7, 3.7]}, {"step": "Rh(CH2CHCH2)3* → Rh(CH2CHCH2)2* + CH2CHCH2*, with no saddle by assumption", "note": "Many starts of Rh(CH2CHCH2)3* fell apart as they relaxed on the learned potential PET-MAD, so the simulation lets it split and rejoin with no saddle, beside any path that has one. DFT didn't test that.", "reaction_energy_eV": {"rev-vdW-DF2": -0.74, "r²SCAN+rVV10": -0.87, "optB88-vdW": -0.69, "RPBE": -0.81}}, {"step": "Rh(CH2CHCH2)2* → Rh(CH2CHCH2)* + CH2CHCH2*", "rev-vdW-DF2": [-0.07, 0.28, 10.0, 10.5, 10.9], "r²SCAN+rVV10": [-0.03, 0.33, 9.5, 10.1, 10.5], "optB88-vdW": [-0.14, 0.23, 10.5, 11.0, 11.3], "RPBE": [-0.14, 0.25, 10.3, 10.8, 11.1], "bonds_at_the_saddle": "Rh–C 3.08 Å", "log10_prefactor": 13.0}, {"step": "Rh(CH2CHCH2)* → Rh* + CH2CHCH2*", "rev-vdW-DF2": [-0.09, 0.22, 10.6, 11.0, 11.3], "r²SCAN+rVV10": [-0.12, 0.18, 11.0, 11.3, 11.5], "optB88-vdW": [-0.08, 0.24, 10.4, 10.8, 11.1], "RPBE": [-0.03, 0.35, 9.2, 9.8, 10.3], "bonds_at_the_saddle": "Rh–C 3.46 Å", "log10_prefactor": 12.9}, {"step": "CH2CHCH2* → CH2CHCH* + H*", "times": "3", "rev-vdW-DF2": [-0.13, 0.35, 10.2, 10.6, 10.9], "r²SCAN+rVV10": [-0.21, 0.31, 10.6, 10.9, 11.2], "optB88-vdW": [-0.04, 0.44, 9.2, 9.8, 10.2], "RPBE": [0.02, 0.48, 8.7, 9.4, 9.9], "bonds_at_the_saddle": "C–H 1.62 Å", "log10_prefactor": 13.7}, {"step": "CH2CHCH* → CH2CCH* + H*", "times": "3", "rev-vdW-DF2": [-0.34, 0.24, 11.4, 11.7, 11.9], "r²SCAN+rVV10": [-0.38, 0.25, 11.3, 11.6, 11.8], "optB88-vdW": [-0.31, 0.29, 10.9, 11.3, 11.6], "RPBE": [-0.32, 0.26, 11.2, 11.5, 11.8], "bonds_at_the_saddle": "C–H 1.56 Å", "log10_prefactor": 13.8}, {"step": "CH2CCH* → CHCCH* + H*", "times": "3", "rev-vdW-DF2": [0.21, 0.82, 6.1, 7.3, 8.2], "r²SCAN+rVV10": [0.14, 0.79, 6.4, 7.6, 8.5], "optB88-vdW": [0.29, 0.93, 4.9, 6.4, 7.4], "RPBE": [0.32, 0.93, 4.9, 6.4, 7.4], "bonds_at_the_saddle": "C–H 1.43 Å", "log10_prefactor": 14.6}, {"step": "CHCCH* → CHC* + CH*", "times": "3", "rev-vdW-DF2": [-0.73, 0.86, 4.3, 5.8, 6.9], "r²SCAN+rVV10": [-0.85, 0.86, 4.3, 5.8, 6.9], "optB88-vdW": [-0.63, 0.95, 3.4, 5.1, 6.3], "RPBE": [-0.68, 0.93, 3.6, 5.2, 6.4], "bonds_at_the_saddle": "C–C 1.79 Å", "log10_prefactor": 13.4}, {"step": "CH* → C* + H*", "times": "3", "rev-vdW-DF2": [-0.2, 0.64, 7.6, 8.6, 9.3], "r²SCAN+rVV10": [-0.31, 0.61, 8.0, 9.0, 9.6], "optB88-vdW": [-0.14, 0.74, 6.7, 7.8, 8.7], "RPBE": [-0.11, 0.73, 6.7, 7.9, 8.7], "bonds_at_the_saddle": "C–H 1.39 Å", "log10_prefactor": 14.3}, {"step": "Rh* → Rh(s)", "reaction_energy_eV": {"rev-vdW-DF2": -0.83, "r²SCAN+rVV10": -0.84, "optB88-vdW": -0.76, "RPBE": -0.67}}, {"step": "H* + O* → OH*", "times": "12", "rev-vdW-DF2": [-0.03, 0.83, 4.2, 5.7, 6.7], "r²SCAN+rVV10": [0.03, 0.97, 2.7, 4.4, 5.6], "optB88-vdW": [-0.06, 0.85, 3.9, 5.5, 6.5], "RPBE": [-0.17, 0.78, 4.7, 6.1, 7.1], "bonds_at_the_saddle": "O–H 1.44 Å", "log10_prefactor": 13.0}, {"step": "2 OH* → H2O* + O*", "times": "6", "rev-vdW-DF2": [0.34, 0.34, 9.6, 10.1, 10.4], "r²SCAN+rVV10": [0.41, 0.41, 8.8, 9.4, 9.9], "optB88-vdW": [0.37, 0.37, 9.5, 10.0, 10.3], "RPBE": [0.29, 0.29, 9.6, 10.1, 10.4], "bonds_at_the_saddle": "O–H 1.03 Å, H–O 1.56 Å", "log10_prefactor": 13.1}, {"step": "H2O* → H2O(g)", "times": "6", "rev-vdW-DF2": [0.52, 0.52, 9.7, 10.5, 11.0], "r²SCAN+rVV10": [0.65, 0.65, 8.3, 9.3, 10.0], "optB88-vdW": [0.53, 0.53, 9.6, 10.4, 10.9], "RPBE": [0.12, 0.12, 13.0, 13.1, 13.1], "log10_prefactor": 15.0}]}, {"dose": "O2", "sum": "51/4 O2(g) + 3 CHC* + 3 C* → 9 CO2(g) + 3/2 H2O(g) + 6 O*", "steps": [{"step": "O2(g) → O2*", "times": "51/4", "rev-vdW-DF2": [-1.94, 0.0, 5.2, 5.1, 5.1], "r²SCAN+rVV10": [-1.91, 0.0, 5.2, 5.1, 5.1], "optB88-vdW": [-1.97, 0.0, 5.2, 5.1, 5.1], "RPBE": [-1.27, 0.0, 5.2, 5.1, 5.1]}, {"step": "O2* → 2 O*, with no saddle by assumption", "times": "51/4", "note": "Many starts of O2* fell apart as they relaxed on the learned potential PET-MAD, so the simulation lets it split and rejoin with no saddle, beside any path that has one. DFT didn't test that.", "reaction_energy_eV": {"rev-vdW-DF2": -2.43, "r²SCAN+rVV10": -2.73, "optB88-vdW": -2.43, "RPBE": -2.09}}, {"step": "CHC* + O* → C2* + OH*", "times": "3", "rev-vdW-DF2": [0.81, 1.2, 0.8, 2.8, 4.2], "r²SCAN+rVV10": [0.76, 1.28, -0.1, 2.1, 3.6], "optB88-vdW": [0.76, 1.23, 0.5, 2.5, 4.0], "RPBE": [0.73, 1.21, 0.7, 2.7, 4.2], "bonds_at_the_saddle": "C–H 1.35 Å, H–O 1.28 Å", "log10_prefactor": 13.4}, {"step": "2 OH* → H2O* + O*", "times": "3/2", "values": "as above"}, {"step": "C2* + O* → CCO*", "times": "3", "rev-vdW-DF2": [-1.03, 1.5, -3.6, -0.9, 1.0], "r²SCAN+rVV10": [-0.8, 1.73, -6.1, -2.9, -0.7], "optB88-vdW": [-1.02, 1.52, -3.9, -1.1, 0.8], "RPBE": [-1.4, 1.43, -2.9, -0.3, 1.6], "bonds_at_the_saddle": "C–O 1.90 Å", "log10_prefactor": 12.3}, {"step": "CCO* → CO* + C*", "times": "3", "rev-vdW-DF2": [-1.09, 0.42, 8.6, 9.3, 9.8], "r²SCAN+rVV10": [-1.26, 0.38, 9.1, 9.7, 10.1], "optB88-vdW": [-1.02, 0.51, 7.6, 8.5, 9.1], "RPBE": [-0.99, 0.48, 8.0, 8.8, 9.4], "bonds_at_the_saddle": "C–C 1.69 Å", "log10_prefactor": 13.0}, {"step": "H2O* → H2O(g)", "times": "3/2", "values": "as above"}, {"step": "C* + O* → CO*", "times": "6", "rev-vdW-DF2": [-0.24, 1.76, -6.1, -2.8, -0.5], "r²SCAN+rVV10": [-0.05, 1.95, -8.1, -4.5, -2.0], "optB88-vdW": [-0.37, 1.76, -6.1, -2.8, -0.5], "RPBE": [-0.64, 1.67, -5.1, -2.0, 0.2], "bonds_at_the_saddle": "C–O 1.87 Å", "log10_prefactor": 12.6}, {"step": "CO* + O* → CO2*", "times": "9", "rev-vdW-DF2": [0.68, 0.94, 2.1, 3.9, 5.1], "r²SCAN+rVV10": [0.67, 1.07, 0.8, 2.8, 4.1], "optB88-vdW": [0.71, 0.95, 2.0, 3.8, 5.0], "RPBE": [0.76, 0.96, 2.0, 3.7, 5.0], "bonds_at_the_saddle": "O–C 1.75 Å", "log10_prefactor": 12.1}, {"step": "CO2* → CO2(g)", "times": "9", "rev-vdW-DF2": [0.43, 0.43, 11.8, 12.6, 13.1], "r²SCAN+rVV10": [0.75, 0.75, 8.4, 9.8, 10.7], "optB88-vdW": [0.4, 0.4, 12.2, 12.9, 13.1], "RPBE": [-0.47, 0.0, 13.0, 13.1, 13.1], "log10_prefactor": 16.4}]}]}, "competing_reactions": {"fastest_steps_of_each_reactant_and_ligand": {"Rh(CH2CHCH2)3*": [{"step": "Rh(CH2CHCH2)3* → Rh(CH2CHCH2)2* + CH2CHCH2*", "rev-vdW-DF2": [-0.74, 0.0, 13.0, 13.1, 13.1], "r²SCAN+rVV10": [-0.87, 0.0, 13.0, 13.1, 13.1], "optB88-vdW": [-0.69, 0.04, 12.6, 12.6, 12.6], "RPBE": [-0.81, 0.1, 11.9, 12.0, 12.1], "bonds_at_the_saddle": "Rh–C 2.43 Å", "log10_prefactor": 13.1}, {"step": "Rh(CH2CHCH2)3* → Rh(CH2CHCH2)2(CH2CHCH)* + H*", "rev-vdW-DF2": [-0.49, 0.24, 11.5, 11.8, 12.0], "r²SCAN+rVV10": [-0.62, 0.24, 11.5, 11.8, 12.1], "optB88-vdW": [-0.44, 0.27, 11.2, 11.6, 11.8], "RPBE": [-0.33, 0.27, 11.2, 11.6, 11.8], "bonds_at_the_saddle": "C–H 1.59 Å", "log10_prefactor": 13.9}, {"step": "Rh(CH2CHCH2)3* + O* → Rh(CH2CHCH2)2(CH2CHCH)* + OH*", "rev-vdW-DF2": [-0.52, 3.7, 5.2, 6.2], "r²SCAN+rVV10": [-0.59, 1.01, 2.3, 4.0, 5.2], "optB88-vdW": [-0.5, 0.9, 3.5, 5.0, 6.1], "RPBE": [-0.5, 0.8, 4.5, 5.9, 6.8], "bonds_at_the_saddle": "C–H 1.32 Å, H–O 1.34 Å", "log10_prefactor": 12.9}, {"step": "Rh(CH2CHCH2)3* → Rh(CH2CHCH2)3(g)", "rev-vdW-DF2": [4.21, 4.21, -27.8, -19.8, -14.2], "r²SCAN+rVV10": [4.93, 4.93, -35.5, -26.1, -19.6], "optB88-vdW": [4.09, 4.09, -26.5, -18.7, -13.3], "RPBE": [1.49, 1.49, 1.2, 4.1, 6.2], "log10_prefactor": 17.2}], "O2*": [{"step": "O2* → 2 O*", "rev-vdW-DF2": [-2.43, 0.05, 12.0, 12.1, 12.1], "r²SCAN+rVV10": [-2.73, 0.03, 12.1, 12.2, 12.2], "optB88-vdW": [-2.43, 0.04, 12.0, 12.1, 12.1], "RPBE": [-2.09, 0.08, 11.7, 11.8, 11.9], "bonds_at_the_saddle": "O–O 1.38 Å", "log10_prefactor": 12.5}, {"step": "O2* → O2(g)", "rev-vdW-DF2": [1.94, 1.94, -3.6, -0.2, 2.2], "r²SCAN+rVV10": [1.91, 1.91, -3.3, 0.1, 2.5], "optB88-vdW": [1.97, 1.97, -4.0, -0.4, 2.0], "RPBE": [1.27, 1.27, 3.4, 5.7, 7.2], "log10_prefactor": 16.9}], "CH2CHCH2*": [{"step": "CH2CHCH2* → CH2CHCH* + H*", "values": "as above"}, {"step": "CH2CHCH2* + O* → CH2CHCH* + OH*", "rev-vdW-DF2": [-0.16, 1.03, 2.9, 4.5, 5.6], "r²SCAN+rVV10": [-0.18, 1.08, 2.3, 4.0, 5.2], "optB88-vdW": [-0.11, 1.13, 1.8, 3.5, 4.8], "RPBE": [-0.15, 1.13, 1.8, 3.6, 4.8], "bonds_at_the_saddle": "C–H 1.43 Å, H–O 1.18 Å", "log10_prefactor": 13.5}]}, "the_precursor_alone": {"about": "One dose and purge of the precursor on the clean face at 400 °C, in rev-vdW-DF2's simulation.", "gases_given_off_less_taken_up_per_nm2": {"H2(g)": 10, "Rh(CH2CHCH2)3(g)": -1.4, "C2H2(g)": 0.43}, "left_on_each_nm2": {"C*": 12}, "one_of_its_routes": "Rh(CH2CHCH2)3(g) → Rh(s) + 15/2 H2(g) + 9 C*", "steps": [{"step": "Rh(CH2CHCH2)3(g) → Rh(CH2CHCH2)3*", "values": "as above"}, {"step": "Rh(CH2CHCH2)3* → Rh(CH2CHCH2)2* + CH2CHCH2*, with no saddle by assumption", "values": "as above"}, {"step": "Rh(CH2CHCH2)2* → Rh(CH2CHCH2)* + CH2CHCH2*", "values": "as above"}, {"step": "Rh(CH2CHCH2)* → Rh* + CH2CHCH2*", "values": "as above"}, {"step": "CH2CHCH2* → CH2CHCH* + H*", "times": "3", "values": "as above"}, {"step": "CH2CHCH* → CH2CCH* + H*", "times": "3", "values": "as above"}, {"step": "CH2CCH* → CHCCH* + H*", "times": "3", "values": "as above"}, {"step": "CHCCH* → CHC* + CH*", "times": "3", "values": "as above"}, {"step": "CHC* → C2* + H*", "times": "3", "rev-vdW-DF2": [0.84, 1.5, -1.5, 1.1, 2.9], "r²SCAN+rVV10": [0.73, 1.49, -1.4, 1.2, 3.0], "optB88-vdW": [0.82, 1.49, -1.4, 1.1, 3.0], "RPBE": [0.9, 1.55, -2.1, 0.6, 2.5], "bonds_at_the_saddle": "C–H 1.63 Å", "log10_prefactor": 14.3}, {"step": "C2* → 2 C*", "times": "3", "rev-vdW-DF2": [-1.88, 0.79, 4.3, 5.7, 6.7], "r²SCAN+rVV10": [-2.01, 0.79, 4.3, 5.7, 6.7], "optB88-vdW": [-1.68, 0.91, 3.0, 4.6, 5.8], "RPBE": [-1.75, 0.85, 3.7, 5.2, 6.3], "bonds_at_the_saddle": "C–C 1.80 Å", "log10_prefactor": 12.7}, {"step": "CH* → C* + H*", "times": "3", "values": "as above"}, {"step": "2 H* → H2*, with no saddle by assumption", "times": "15/2", "note": "Many starts of H2* fell apart as they relaxed on the learned potential PET-MAD, so the simulation lets it split and rejoin with no saddle, beside any path that has one. DFT didn't test that.", "reaction_energy_eV": {"rev-vdW-DF2": 0.99, "r²SCAN+rVV10": 1.2, "optB88-vdW": 0.89, "RPBE": 0.8}}, {"step": "H2* → H2(g)", "times": "15/2", "rev-vdW-DF2": [0.05, 0.05, 11.3, 11.2, 11.2], "r²SCAN+rVV10": [0.08, 0.08, 11.0, 11.0, 11.0], "optB88-vdW": [0.07, 0.07, 11.1, 11.1, 11.1], "RPBE": [-0.05, 0.0, 12.4, 12.1, 11.9], "log10_prefactor": 11.7}, {"step": "Rh* → Rh(s)", "values": "as above"}]}, "by_thermodynamics": {"about": "Each reactant's most favourable overall reaction by itself or with the film, whatever its rate, among the calculated solids and this network's gases, by rev-vdW-DF2's free energy at 300 °C.", "Rh(CH2CHCH2)3": {"reaction": "Rh(CH2CHCH2)3(g) → Rh(s) + 21/4 C(s) + 15/4 CH4(g)", "electronic energy, and free energy at 200, 300 and 400 °C with each gas at 1 bar, in eV": {"rev-vdW-DF2": [-5.27, -6.95, -7.27, -7.58], "r²SCAN+rVV10": [-5.4, -7.09, -7.41, -7.71], "optB88-vdW": [-5.31, -6.99, -7.31, -7.62], "RPBE": [-4.77, -6.46, -6.78, -7.08]}, "agreement": "The functionals agree on the sign at 300 °C, where they differ by up to 0.63 eV, or 9% of its mean size."}, "O2": {"reaction": "Rh(s) + O2(g) → RhO2(s)", "electronic energy, and free energy at 200, 300 and 400 °C with each gas at 1 bar, in eV": {"rev-vdW-DF2": [-2.83, -1.84, -1.65, -1.45], "r²SCAN+rVV10": [-3.03, -2.04, -1.85, -1.66], "optB88-vdW": [-3.05, -2.07, -1.87, -1.68], "RPBE": [-1.83, -0.85, -0.65, -0.46]}, "agreement": "The functionals agree on the sign at 300 °C, where they differ by up to 1.22 eV, or 81% of its mean size."}}, "decomposition_in_the_gas": {"method": "Single points in Gaussian bases in our DFT code, on PBE0-D3(BJ) structures, for the single steps that a search with the learned potential OrbMol-v2 found likeliest. Saddles have transition-state theory's rates, and bonds that break without one a ceiling, from rejoining at every collision. The rates are for 10 Pa of the vapour in 100 Pa of N2, and are forward ones alone, so less is lost where the products rejoin. Surfaces, chains and routes of several steps aren't counted, and can be far faster. Against 5 measured rates of silanes' and aluminium alkyls' eliminations at high pressure, the rates were off by a mean factor of 18.1 in ωB97M-V, 19.8 in PBE0-D3(BJ) and 86.0 in r²SCAN-D4. As free-energy barriers, in ωB97M-V, 8 differences between them of over 0.2 eV (0.68 on average) were 29% off, and 100% had the right sign. So ωB97M-V missed our pass mark (tenfold, with differences under 50% off and 85% right in sign). No transition metal's rate was checked, nor the slowing at low pressure. These rates aren't in the simulation.", "Rh(CH2CHCH2)3": {"fastest_at_400_°C": "Rh(CH2CHCH2)3 → Rh(CH2CHCH2)2 + CH2CHCH2", "doubts": ["Some of these results are doubtful; see the notes after them."], "log10 of a ceiling on the calculated channels' forward rate per second at 200, 300 and 400 °C": {"ωB97M-V": [-1.8, 1.6, 3.9], "PBE0-D3(BJ)": [-2.3, 1.6, 4.2], "r²SCAN-D4": [-3.0, 1.0, 3.7], "ωB97M(2)": [-7.4, -2.7, 0.6], "CCSD(T)": [-5.3, -1.0, 2.1]}, "notes_on_the_results": {"doubts": ["The total lacks Rh(CH2CHCH2)3 → RhH(CH2CHCH2)2 + CH2CCH2, which has no rate but may be faster.", "ωB97M-V's energy of Rh(CH2CHCH2)3 → Rh(CH2CHCH2)2 + CH2CHCH2 is 34 kJ/mol below CCSD(T)'s 261 (both electronic), so the main value is unsure.", "The energy of Rh(CH2CHCH2)3 → Rh(CH2CHCH2)2 + CH2CHCH2 by ωB97M(2) lies 51 kJ/mol outside the other functionals' 221 to 227 (all electronic). Either side may be wrong."]}}, "O2": {"fastest_at_400_°C": "O2 → 2 O", "log10 of a ceiling on the calculated channels' forward rate per second at 200, 300 and 400 °C": {"ωB97M-V": [-48.3, -38.7, -32.0], "PBE0-D3(BJ)": [-49.1, -39.4, -32.5], "r²SCAN-D4": [-51.4, -41.2, -34.1], "ωB97M(2)": [-47.9, -38.4, -31.7], "CCSD(T)": [-45.8, -36.6, -30.2]}}}}, "simulated_growth": {"about": "Simulated every 25 °C. Growth is the metal's atoms a nm² in the last cycle, and counts from 0.15. It's unlimited, as in chemical vapour deposition, if it's over 30 or if a dose of the precursor by itself still deposits over a quarter as much after 200 to 1,900 s of it, on the shared steps, which lack any traps or routes that this cycle's add. That deposit may then still be changing, by tenfold or more. What one reactant deposits otherwise is named at about that share, and etching is a net loss of the metal. Such rates assume an endless supply of gas. Self-limited growth needn't be saturated, since the cycle may clear the residues that stop a reactant by itself. A window is where growth is self-limited, the metal's share of the deposit is within 9 at.% of the film's, the precursor doesn't go on depositing with its residues, and no foreign solid is named. One is named only if it's favoured at the end of every dose (in unlimited growth, of the precursor's), among the elements and the incomplete set of compounds, nearly all binary, that were calculated. The face also has to hold over one atom a nm² of each of its foreign elements, even if only in whole ligands, so a solid may be favoured within a window too. Of several, the one that gains most for each of its atoms is named, though another may be more stable. All four functionals put every checked deposition from a halide, a carbonyl or RuO4 too far uphill, by about half of its enthalpy's mean size, so a lack of growth, or etching, may be false even where they agree.", "doubt": "As the precursor lands, a ligand already lets go of much of its hold on the metal, so its binding includes that, and its first barriers aren't those of the whole molecule. Whether a search finds such a form is partly chance, and can make similar precursors' binding differ by over 2 eV. The precursor's carbon has no sink in the model's main runs, so any that stays shuts the face, and limits the growth by assumption. A lack of deposition by the precursor alone, or a window's upper end, is therefore no sign that it's stable. In the other limit, if its carbon can also become graphite with no barrier, which may be too easy, the precursor alone first goes on depositing at 200 °C in rev-vdW-DF2. Only bare C atoms and chains become graphite, so any other fragments can jam the face, and delay that by over 100 K. RhO2 leaves as fast as its vapour pressure in the model allows at 350 to 425 °C in RPBE. That rate is an upper bound, and the pressure can be several powers of ten off, so any etching, onset or end of growth there is unsure. Up to 400 °C the film is etched as RhO2 in only some functionals (400 °C in RPBE), so that may be their error. At 400 °C that gas's vapour pressure is about 1e-16 Pa in rev-vdW-DF2, 1e-21 Pa in r²SCAN+rVV10, 1e-17 Pa in optB88-vdW and 1e-4 Pa in RPBE. Near or below the simulated amounts of C* and O*, DFT's layers rebuild the face or react, so their saturation is unsure, and a real face may go on reacting.", "rev-vdW-DF2": {"outcomes": {"50 to 650 °C": "self-limited growth"}, "°C": [100, 150, 200, 250, 300, 350, 400], "Rh in a cycle": [1.7, 1.8, 1.8, 1.7, 1.6, 1.6, 1.6], "Rh from the precursor alone, with no sink for its carbon": [0, 0, 0, 0, 0, 0, 0], "Rh from the precursor alone, if its residues can form solids, and its carbon graphite, with no barrier": [0, 0.0082, 0.92, 5.9, 56, 530, 3700], "C left in broken ligands by its first dose": [13, 13, 13, 13, 13, 12, 12]}, "r²SCAN+rVV10": {"outcomes": {"50 to 650 °C": "self-limited growth"}, "°C": [100, 150, 200, 250, 300, 350, 400], "Rh in a cycle": [1.5, 1.8, 1.8, 1.8, 1.6, 1.6, 1.5], "Rh from the precursor alone, with no sink for its carbon": [0, 0, 0, 0, 0, 0, 0], "Rh from the precursor alone, if its residues can form solids, and its carbon graphite, with no barrier": [0, 0.011, 0.67, 6.7, 66, 610, 4200], "C left in broken ligands by its first dose": [13, 13, 13, 13, 13, 13, 12]}, "optB88-vdW": {"outcomes": {"50 to 650 °C": "self-limited growth"}, "°C": [100, 150, 200, 250, 300, 350, 400], "Rh in a cycle": [1.8, 1.9, 2.0, 2.0, 1.9, 1.9, 1.8], "Rh from the precursor alone, with no sink for its carbon": [0, 0, 0, 0, 0, 0, 0], "Rh from the precursor alone, if its residues can form solids, and its carbon graphite, with no barrier": [0.012, 0.01, 0.73, 6.6, 64, 600, 4200], "C left in broken ligands by its first dose": [13, 13, 13, 13, 13, 12, 12]}, "RPBE": {"outcomes": {"50 °C": "no growth of Rh, with solid C favoured", "75 °C": "self-limited growth, with solid C favoured", "100 to 375 °C": "self-limited growth", "400 to 650 °C": "etching"}, "°C": [100, 150, 200, 250, 300, 350, 400], "Rh in a cycle": [1.1, 1.8, 1.7, 1.6, 1.4, 1.2, -1.0], "Rh from the precursor alone, with no sink for its carbon": [0, 0, 0, 0, 0, 0, 0], "Rh from the precursor alone, if its residues can form solids, and its carbon graphite, with no barrier": [0, 0, 0.26, 3.8, 30, 360, 1900], "C left in broken ligands by its first dose": [10, 10, 10, 10, 9.2, 8.6, 8.2], "at_50_°C_where_the_cycles_give_no_growth": {"left_on_each_nm2": {"O*": 9.6, "CHC*": 6.5, "C*": 0.23}, "most_limiting_step": "CHC* + O* → C2* + OH*, in the dose and purge of O2. Its barrier on the bare face is 1.21 eV. Made ten times faster both ways, it raises the growth a few cycles later from 0.025 to 0.14, the most of 30 tried that pile up no residue. Over the last 20 of 200 more cycles the mean growth is 0.14 with that haste, and 0.025 without."}}, "rev-vdW-DF2, if every adsorbate crowds every other": {"50 °C": "no growth of Rh, with solid RhO2 favoured", "75 to 100 °C": "no growth of Rh, with solid C favoured", "125 to 175 °C": "self-limited growth, with solid C favoured", "200 to 325 °C": "no growth of Rh, with solid RhO2 favoured", "350 to 650 °C": "self-limited growth"}}, "one_simulated_cycle": {"about": "Cycle 3 of rev-vdW-DF2's simulation at 225 °C, on each nm². Only the largest amounts are given.", "doses": [{"dose": "Rh(CH2CHCH2)3", "gases_given_off_less_taken_up": {"H2O(g)": 6.1, "H2(g)": 4.5, "Rh(CH2CHCH2)3(g)": -1.8, "CO2(g)": 1.6, "CO(g)": 0.85}, "left_after_its_purge": {"CHC*": 5.3, "C*": 2.8}}, {"dose": "O2", "gases_given_off_less_taken_up": {"O2(g)": -20, "CO2(g)": 13, "H2O(g)": 2.6}, "left_after_its_purge": {"O*": 10}}]}, "simulated_window_up_to_400_°C": {"rev-vdW-DF2": "50 to 400 °C", "r²SCAN+rVV10": "50 to 400 °C", "optB88-vdW": "50 to 400 °C", "RPBE": "100 to 375 °C", "agreement": "All have one, and share 100 to 375 °C.", "rev-vdW-DF2, if every adsorbate crowds every other": "350 to 400 °C", "what the precursor's own deposition leaves of each window if its carbon can also become graphite with no barrier": {"rev-vdW-DF2": "50 to 175 °C", "r²SCAN+rVV10": "50 to 175 °C", "optB88-vdW": "50 to 175 °C", "RPBE": "100 to 200 °C"}, "caveat": "Within rev-vdW-DF2's window, a long dose of the precursor by itself favours solid C. It might go on decomposing on that solid, which the model can't show, so a real window may end far lower.", "solids_within_a_cycle": "At 225 °C rev-vdW-DF2 favours solid C after Rh(CH2CHCH2)3, by 0.74 eV an atom; and RhO2 after O2, by 0.50 eV an atom. The model keeps such atoms on top, for another dose to remove, so a real film may be less pure, or that solid.", "self-limited growth, without the window's other conditions": {"rev-vdW-DF2": "50 to 400 °C", "r²SCAN+rVV10": "50 to 400 °C", "optB88-vdW": "50 to 400 °C", "RPBE": "75 to 375 °C"}}}